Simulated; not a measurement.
{"formula": "C12H10CrO6", "space_group": "P2_1", "property": "refractive index and optical absorption", "method": {"name": "r²SCAN+rVV10 by independent particles, moved to HSE06's gap, without excitons, local fields, phonons or spin–orbit coupling", "program": "dft", "known_error": "In our tests on three crystals of molecules or rare-gas atoms the refractive index was 6 to 9% too high, partly because their relaxed cells are denser than the measured ones."}, "notes": ["The onsets rest on HSE06's gap, which is too narrow in such crystals, and leave out excitons, which lower a real edge and so take back much of that error, or reverse it. In our two tests, that gap lay 0.3 and 0.4 eV above the measured edge of absorption.", "Coordinates of k are in the reciprocal axes of the conventional cell.", "The remaining notes are on the crystal's structure and ground state.", "In a crystal of molecules, the gap in r²SCAN+rVV10 was typically 35 to 45% narrower than by G₀W₀ in our tests."], "values": {"refractive_index_at_long_wavelengths": 1.85, "electronic_permittivity": 3.42, "refractive_index_at_589_nm": 1.93, "refractive_index_at_589_nm_by_polarisation": {"along c": 1.86, "along b": 1.89, "perpendicular to the bc plane": 2.03}, "birefringence_at_long_wavelengths": 0.092, "birefringence_at_589_nm": 0.168, "abbe_number": 12, "onset_of_direct_absorption_at_1_per_μm_eV": 3.25, "onset_above_band_gap_eV": 0.04, "onset_of_direct_absorption_at_10_per_μm_eV": 3.27, "direct_absorption_at_589_nm_per_μm": 0, "efficiency_of_an_ideal_solar_cell_0.5_μm_thick_by_direct_absorption_percent": 1.7}, "structure": {"cell": {"a": 6.454, "b": 13.501, "c": 7.006, "beta": 104.11}, "sites": [["Cr", "2a", 0.2023, -0.0044, 0.0291], ["H", "2a", 0.0855, 0.8376, 0.5836], ["H", "2a", 0.0768, 0.7068, 0.5507], ["H", "2a", 0.1461, 0.7848, 0.3701], ["H", "2a", 0.2596, 0.1387, 0.7254], ["H", "2a", 0.351, 0.9637, 0.6588], ["H", "2a", 0.3352, 0.4332, 0.5278], ["H", "2a", 0.3369, 0.2119, 0.3621], ["H", "2a", 0.3602, 0.2072, 0.0577], ["H", "2a", 0.4631, 0.6976, 0.41], ["H", "2a", 0.5221, 0.8558, 0.9412], ["C", "2a", 0.0432, 0.5518, 0.113], ["C", "2a", 0.0746, 0.8738, 0.9867], ["C", "2a", 0.1059, 0.0131, 0.2507], ["C", "2a", 0.1582, 0.7749, 0.5274], ["C", "2a", 0.3452, 0.0917, 0.8436], ["C", "2a", 0.3565, 0.4026, 0.6774], ["C", "2a", 0.3965, 0.9937, 0.806], ["C", "2a", 0.4038, 0.1318, 0.0353], ["C", "2a", 0.4496, 0.4701, 0.8403], ["C", "2a", 0.4936, 0.9332, 0.9647], ["C", "2a", 0.494, 0.6994, 0.5698], ["C", "2a", 0.5082, 0.0717, 0.194], ["O", "2a", 0.0106, 0.2979, 0.0457], ["O", "2a", 0.0446, 0.0267, 0.3912], ["O", "2a", 0.193, 0.5916, 0.2049], ["O", "2a", 0.3033, 0.3181, 0.7043], ["O", "2a", 0.3782, 0.7726, 0.6344], ["O", "2a", 0.4336, 0.6015, 0.6182]], "relaxed_in": "r²SCAN+rVV10", "starting_structure": "a measured one from the Crystallography Open Database"}, "ground_state": {"method": "r²SCAN+rVV10", "program": "dft", "energy_above_hull_meV_per_atom": 366, "magnetic_order": "none"}, "notes_on_the_results": {"notes": ["Every transition is moved up by 0.87 eV, which makes the least direct gap 3.25 eV, as in HSE06. The band gap in HSE06 is 3.22 eV, and without phonons nothing is absorbed between the two.", "The transition across r²SCAN+rVV10's least direct gap, at the zone-boundary point k = (0.5, 0, 0), is weak: its Kane energy 2|p|²/m is 0.08 eV, as a mean over polarisations. That is summed over the 2 transitions within about 0.03 eV of the lowest. The first transition at that point whose mean Kane energy is 1 eV or more lies 1.83 eV higher. But absorption is strong just above that gap, so the transition across the least direct gap doesn't describe the edge.", "The polarisations' onsets lie close together: their spread, from where one reaches 1 per μm to where all do, is 0.08 eV.", "Up to 10 eV, the mean ε₂, smoothed by 0.1 eV, has 6 peaks, of which the lowest in energy and the most prominent are 3.5 at 3.5 eV, 4.2 at 5.1 eV, 6.4 at 6.1 eV and 2.0 at 7.6 eV.", "The remaining notes are on the crystal's structure and ground state.", "Its volume ends 9% smaller than in the measured structure from which it began. The calculation leaves out thermal and zero-point expansion."]}, "run_times": {"this_property": ["HSE06 single point with band energies (58 atoms, 18 k-points, bands at 7 k-points): 67 s on 32 vCPUs (AMD EPYC).", "r²SCAN+rVV10 single point with independent-particle optics (58 atoms, 30 k-points, 260 bands, k·p interpolation between the k-points): 50 s on 16 vCPUs (AMD EPYC).", "r²SCAN+rVV10 single point with independent-particle optics (58 atoms, 30 k-points, 1 k-point for the optics, 86 empty bands): 48 s on 16 vCPUs (AMD EPYC).", "Together these used 62 vCPU-minutes."]}}